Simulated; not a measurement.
{"formula": "Tl2Ti3O7", "space_group": "P2_1/m", "property": "electric field gradients and quadrupole couplings", "method": {"name": "r²SCAN", "program": "dft", "known_error": "In our tests on 74 crystals, 83 quadrupole couplings of various elements lay typically 10% from the measured ones, and within 25% four times in five, though small ones can be far off."}, "notes": ["The gradients are for atoms at rest. Vzz is the tensor's principal value of largest size. A coupling is the size of eQVzz/h, for the isotope's tabulated quadrupole moment Q (Stone, IAEA, INDC(NDS)-0833, 2021). A site's number counts its element's sites in the structure's order.", "Spin–orbit coupling is left out, which can move the gradients at and beside Tl. In our tests it moved some heavy elements' by next to nothing, and Bi's in Bi₂Se₃ by over half.", "We haven't compared a gradient at Tl1 and Tl2 with measurement, so the known error doesn't cover it.", "The remaining notes are on the crystal's structure and ground state.", "In a wide-gap oxide of Ti, V, Nb, Ta, Mo or W, the gap in r²SCAN is typically 0 to 15% below the measured edge of absorption, by our tests."], "caution": "Some of these results are doubtful; see the notes after them.", "values": {"sites": {"Tl1": {"Vzz_1e21_V_per_m2": -1.66, "asymmetry": 0.87}, "Tl2": {"Vzz_1e21_V_per_m2": 9.27, "asymmetry": 0.2}, "Ti1": {"Vzz_1e21_V_per_m2": 2.81, "asymmetry": 0.01, "Vzz_axis": "towards a neighbouring O", "isotope": "49Ti", "quadrupole_coupling_size_MHz": 16.8, "highest_NQR_line_MHz": 3.59}, "Ti2": {"Vzz_1e21_V_per_m2": -4.43, "asymmetry": 0.6, "Vzz_axis": "at 29° to its shortest bond (to O)", "isotope": "49Ti", "quadrupole_coupling_size_MHz": 26.5, "highest_NQR_line_MHz": 5.46}, "Ti3": {"Vzz_1e21_V_per_m2": 0.95, "asymmetry": 0.95, "Vzz_axis": "towards a neighbouring O", "isotope": "49Ti", "quadrupole_coupling_size_MHz": 5.66, "highest_NQR_line_MHz": 1.1}, "O1": {"Vzz_1e21_V_per_m2": -2.86, "asymmetry": 0.54, "isotope": "17O", "quadrupole_coupling_size_MHz": 1.77, "highest_NQR_line_MHz": 0.505}, "O2": {"Vzz_1e21_V_per_m2": 1.87, "asymmetry": 0.72, "isotope": "17O", "quadrupole_coupling_size_MHz": 1.15, "highest_NQR_line_MHz": 0.32}, "O3": {"Vzz_1e21_V_per_m2": -1.13, "asymmetry": 0.69, "isotope": "17O", "quadrupole_coupling_size_MHz": 0.697, "highest_NQR_line_MHz": 0.194}, "O4": {"Vzz_1e21_V_per_m2": 2.35, "asymmetry": 0.04, "isotope": "17O", "quadrupole_coupling_size_MHz": 1.46, "highest_NQR_line_MHz": 0.437}, "O5": {"Vzz_1e21_V_per_m2": -0.85, "asymmetry": 0.06, "isotope": "17O", "quadrupole_coupling_size_MHz": 0.528, "highest_NQR_line_MHz": 0.158}, "O6": {"Vzz_1e21_V_per_m2": -2.19, "asymmetry": 0.55, "isotope": "17O", "quadrupole_coupling_size_MHz": 1.35, "highest_NQR_line_MHz": 0.386}, "O7": {"Vzz_1e21_V_per_m2": 0.62, "asymmetry": 0.69, "isotope": "17O", "quadrupole_coupling_size_MHz": 0.384, "highest_NQR_line_MHz": 0.107}}}, "structure": {"cell": {"a": 9.289, "b": 3.769, "c": 10.092, "beta": 96.51}, "sites": [["Tl", "2e", 0.1161, 0.25, 0.1656], ["Tl", "2e", 0.665, 0.25, 0.0621], ["Ti", "2e", 0.1498, 0.25, 0.7019], ["Ti", "2e", 0.4728, 0.25, 0.6236], ["Ti", "2e", 0.7757, 0.25, 0.5314], ["O", "2e", 0.1159, 0.25, 0.8703], ["O", "2e", 0.2529, 0.25, 0.5128], ["O", "2e", 0.3737, 0.25, 0.7679], ["O", "2e", 0.5506, 0.25, 0.429], ["O", "2e", 0.6659, 0.25, 0.681], ["O", "2e", 0.834, 0.25, 0.3397], ["O", "2e", 0.949, 0.25, 0.6262]], "relaxed_in": "r²SCAN", "starting_structure": "a guess, made by putting other elements into another crystal's structure, and relaxing or resizing it with learned potentials"}, "ground_state": {"method": "r²SCAN", "program": "dft", "energy_above_hull_meV_per_atom": 0, "magnetic_order": "none"}, "notes_on_the_results": {"notes": ["Where the asymmetry is near 1, Vzz's sign and axis say little."]}, "run_times": {"this_property": ["r²SCAN single point with electric field gradients (24 atoms, 120 k-points): 18 s on 16 vCPUs (Intel Xeon)."]}}